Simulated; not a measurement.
{"formula": "Ni4B3", "space_group": "C2/c", "property": "phonon spectrum", "method": {"name": "harmonic phonons by finite displacements in r²SCAN", "program": "The DFT code for the forces and phonopy 4.13 for the interpolation, with our own scripts for the force constants and sums", "known_error": "In our tests on crystals that r²SCAN makes metals without moments, the entropy at 298 K was typically 2% from the measured one and at worst 13% too low (13 crystals), the highest optical frequency at Γ, without any longitudinal shift, typically 4% and at worst 14% (14), and the zone's boundary wasn't tested."}, "notes": ["The force constants are from frozen waves at 14 distinct wavevectors, on a superlattice that is at least 15 Å across.", "The k-mesh stands for a supercell 38 Å across, and not the 48 or more that we aim at in a metal, to keep within our limits on one calculation's memory and time.", "The electrons are smeared by 0.15 eV, which weakens any anomaly that comes from the Fermi surface.", "The sums over the modes are given whether or not the crystal survives to each temperature, and leave out anharmonicity, thermal expansion and the electrons' part.", "The k-points can move a metal's low modes far: in our tests a denser mesh raised one by half in one metal, and made a large imaginary one real in another.", "An instability that the Fermi surface causes between the calculated wavevectors could be missed, as could a weak one to a uniform strain.", "The Debye temperature is that of a Debye spectrum with the same mean frequency, and can lie far from the usual one, which rests on the sound waves.", "The dispersion's lines are in the reciprocal axes of the conventional cell, and run from Γ up to the wave that doubles the primitive cell. A point with * is interpolated, which is least sure for the lowest branches, and can make a real mode imaginary.", "Wavevectors q are in the reciprocal axes of the conventional cell."], "structure": {"cell": {"a": 6.302, "b": 4.856, "c": 7.796, "beta": 101.69}, "sites": [["Ni", "8f", 0.0455, 0.2478, 0.4959], ["Ni", "8f", 0.207, 0.4288, 0.7914], ["B", "4e", 0, 0.919, 0.25], ["B", "8f", 0.2353, 0.0759, 0.9399]], "relaxed_in": "r²SCAN", "starting_structure": "a measured one from the Crystallography Open Database"}, "values": {"has_imaginary_modes": false, "highest_frequency_cm-1": 734, "optical_frequencies_at_gamma_cm-1": [109, 114, 116, 141, 158, 161, 186, 197, 200, 210, 232, 232, 236, 249, 256, 257, 259, 276, 289, 304, 312, 368, 389, 392, 412, 488, 500, 511, 512, 529, 542, 578, 580, 594, 601, 619, 643, 695, 696], "frequencies_at_zone_boundary_cm-1": {"q = (0, 0, 1/2)": [62, 62, 76, 76, 120, 120, 158, 158, 166, 166, 202, 202, 215, 215, 235, 235, 253, 253, 259, 259, 284, 284, 308, 308, 386, 386, 394, 394, 494, 494, 511, 511, 535, 535, 580, 580, 595, 595, 634, 634, 695, 695], "q = (1/2, 1/2, 0)": [92, 130, 136, 139, 154, 159, 170, 179, 186, 196, 207, 211, 213, 218, 220, 232, 242, 243, 256, 257, 270, 275, 296, 297, 377, 381, 400, 401, 499, 513, 524, 540, 545, 566, 575, 579, 585, 617, 623, 637, 698, 712], "q = (1/2, 1/2, 1/2)": [104, 113, 136, 140, 154, 169, 175, 184, 185, 191, 196, 205, 218, 223, 226, 233, 242, 245, 255, 257, 271, 276, 291, 301, 371, 392, 398, 403, 499, 515, 523, 537, 546, 566, 572, 580, 596, 599, 633, 640, 696, 708], "q = (1, 0, 0)": [105, 116, 133, 147, 160, 171, 173, 181, 187, 195, 202, 202, 205, 206, 231, 233, 238, 253, 262, 270, 276, 306, 312, 315, 360, 384, 402, 410, 504, 506, 526, 534, 543, 587, 589, 607, 612, 617, 641, 648, 697, 734], "q = (1, 0, 1/2)": [115, 115, 148, 148, 166, 166, 177, 177, 192, 192, 200, 200, 210, 210, 232, 232, 246, 246, 266, 266, 288, 288, 312, 312, 376, 376, 407, 407, 506, 506, 529, 529, 565, 565, 603, 603, 623, 623, 632, 632, 716, 716]}, "dispersion_cm-1": {"(ζ, 0, 0)": {"ζ = 0": [0, 0, 0, 109, 114, 116, 141, 158, 161, 186, 197, 200, 210, 232, 232, 236, 249, 256, 257, 259, 276, 289, 304, 312, 368, 389, 392, 412, 488, 500, 511, 512, 529, 542, 578, 580, 594, 601, 619, 643, 695, 696], "ζ = 1/2": [85, 98, 119, 132, 142, 144, 166, 180, 188, 195, 201, 205, 209, 215, 222, 228, 243, 251, 255, 259, 283, 287, 305, 314, 379, 382, 396, 403, 499, 504, 522, 533, 550, 551, 583, 604, 607, 613, 618, 637, 700, 715], "ζ = 1": [105, 116, 133, 147, 160, 171, 173, 181, 187, 195, 202, 202, 205, 206, 231, 233, 238, 253, 262, 270, 276, 306, 312, 315, 360, 384, 402, 410, 504, 506, 526, 534, 543, 587, 589, 607, 612, 617, 641, 648, 697, 734]}, "(0, ζ, 0)": {"ζ = 0": [0, 0, 0, 109, 114, 116, 141, 158, 161, 186, 197, 200, 210, 232, 232, 236, 249, 256, 257, 259, 276, 289, 304, 312, 368, 389, 392, 412, 488, 500, 511, 512, 529, 542, 578, 580, 594, 601, 619, 643, 695, 696], "ζ = 1/2": [72, 112, 133, 144, 154, 156, 163, 185, 192, 201, 202, 208, 213, 213, 226, 235, 240, 247, 254, 262, 272, 277, 293, 306, 369, 390, 400, 404, 506, 512, 522, 532, 532, 568, 576, 580, 590, 616, 620, 644, 691, 714], "ζ = 1": [105, 116, 133, 147, 160, 171, 173, 181, 187, 195, 202, 202, 205, 206, 231, 233, 238, 253, 262, 270, 276, 306, 312, 315, 360, 384, 402, 410, 504, 506, 526, 534, 543, 587, 589, 607, 612, 617, 641, 648, 697, 734]}, "(0, 0, ζ)": {"ζ = 0": [0, 0, 0, 109, 114, 116, 141, 158, 161, 186, 197, 200, 210, 232, 232, 236, 249, 256, 257, 259, 276, 289, 304, 312, 368, 389, 392, 412, 488, 500, 511, 512, 529, 542, 578, 580, 594, 601, 619, 643, 695, 696], "ζ = 1/4*": [33, 40, 67, 91, 103, 138, 144, 154, 161, 182, 199, 204, 207, 229, 233, 233, 250, 254, 259, 259, 279, 288, 306, 311, 373, 391, 391, 405, 490, 498, 511, 511, 531, 540, 578, 580, 594, 598, 624, 642, 695, 695], "ζ = 1/2": [62, 62, 76, 76, 120, 120, 158, 158, 166, 166, 202, 202, 215, 215, 235, 235, 253, 253, 259, 259, 284, 284, 308, 308, 386, 386, 394, 394, 494, 494, 511, 511, 535, 535, 580, 580, 595, 595, 634, 634, 695, 695]}}, "density_of_states": {"bin_width_cm-1": 40, "percent_of_modes": [0, 1, 4, 9, 11, 15, 11, 7, 0, 6, 3, 0, 6, 7, 8, 7, 1, 4, 0]}, "mean_frequency_cm-1": 350, "mean_frequency_by_element_cm-1": {"Ni": 219, "B": 526}, "debye_temperature_of_the_mean_frequency_K": 672, "widest_gap_cm-1": 76, "branch_groups": [{"branches": 24, "range_cm-1": [0, 317], "kinetic_energy_percent": {"Ni": 96}}, {"branches": 4, "range_cm-1": [360, 412], "kinetic_energy_percent": {"B": 90, "Ni": 10}}, {"branches": 12, "range_cm-1": [488, 648], "kinetic_energy_percent": {"B": 95}}, {"branches": 2, "range_cm-1": [691, 734], "kinetic_energy_percent": {"B": 98}}], "zero_point_energy_meV_per_atom": 65.2, "vibrational_free_energy_meV_per_atom": {"50 K": 65, "100 K": 64, "200 K": 56, "298 K": 40, "600 K": -45, "1000 K": -213}, "vibrational_entropy_J_per_K_mol_atoms": {"50 K": 0.7, "100 K": 4.0, "200 K": 12.0, "298 K": 18.9, "600 K": 34.0, "1000 K": 46.2}, "isochoric_heat_capacity_J_per_K_mol_atoms": {"50 K": 2.2, "100 K": 7.8, "200 K": 15.4, "298 K": 19.3, "600 K": 23.2, "1000 K": 24.3}, "isochoric_specific_heat_at_298_K_J_per_g_K": 0.505, "mean_on_site_force_constant_N_per_m": {"Ni": 192, "B": 186}, "rms_displacement_along_one_axis_at_298_K_Å": {"Ni": 0.066, "B": 0.073}, "rms_displacement_along_one_axis_at_0_K_Å": {"Ni": 0.039, "B": 0.058}, "rms_displacement_by_axis_at_298_K_Å": {"Ni": {"a": 0.065, "b": 0.063, "c": 0.072}, "B": {"a": 0.068, "b": 0.076, "c": 0.074}}}, "measured": ["Measured on Ni4B3 (phase not stated): heat capacity 128.12 J/(mol K) (298 K).", "Measured on Ni4B3 (phase not stated): heat capacity 18.303 J/(K·mol of atoms) (298 K).", "Measured on Ni4B3 (phase not stated): standard entropy 114.7 J/(mol K), or 16.39 J/(K·mol of atoms) (298 K).", "Measured on Ni4B3 (phase not stated): standard entropy 114.7 J/(mol K) (298 K).", "Measured on Ni4B3 (phase not stated): standard entropy 16.39 J/(K·mol of atoms) (298 K)."], "ground_state": {"method": "r²SCAN", "program": "dft", "energy_above_hull_meV_per_atom": 0, "magnetic_order": "none"}, "notes_on_the_results": {"notes": ["The zone's boundary is listed only where a wave doubles the cell. The softest mode there has 90% of its kinetic energy on Ni and 10% on B, and moves the atoms mostly along b."]}, "run_times": {"this_property": ["r²SCAN single point, 226 runs: from 11 s (14 atoms, 384 k-points) to 3.7 min (56 atoms, 96 k-points) on 16 vCPUs, summing to 6.3 h.", "phonopy, phonon spectrum and thermal properties from given force constants (14 atoms): 3 s on 4 vCPUs (Intel Xeon).", "phonopy, phonon density of states from given force constants (14 atoms): 2 s on 4 vCPUs (Intel Xeon).", "phonopy, phonon dispersion from given force constants (14 atoms): 1 s on 4 vCPUs (Intel Xeon).", "Together these used 101 vCPU-hours."]}}